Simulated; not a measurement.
{"formula": "Ba3MgSn3", "space_group": "C2/m", "property": "band gap", "method": {"name": "HSE06, without phonons or spin–orbit coupling, but for the values that name the coupling", "program": "dft", "known_error": "In our tests HSE06 closed several narrow gaps, of up to 0.3 eV, and an optical one of 0.75 eV. A zero can also be false where the real crystal has a lower symmetry."}, "values": {"band_gap_eV": 0.0, "band_gap_with_spin_orbit_eV": 0.0}, "structure": {"cell": {"a": 12.547, "b": 5.281, "c": 16.691, "beta": 111.45}, "sites": [["Ba", "4i", 0.0284, 0, 0.3798], ["Ba", "4i", 0.095, 0, 0.9217], ["Ba", "4i", 0.2451, 0, 0.2251], ["Mg", "4i", 0.2598, 0, 0.5937], ["Sn", "4i", 0.371, 0, 0.4594], ["Sn", "4i", 0.3896, 0, 0.9238], ["Sn", "4i", 0.4513, 0, 0.7662]], "relaxed_in": "r²SCAN", "starting_structure": "a calculated one from the Alexandria database"}, "ground_state": {"method": "r²SCAN", "program": "dft", "energy_above_hull_meV_per_atom": 33, "band_gap_eV": 0.0, "band_gap_with_spin_orbit_eV": 0.0, "magnetic_order": "none"}, "notes_on_the_results": {"notes": ["The valence and conduction bands overlap, by at least 0.21 eV.", "When HSE06 is made self-consistent with spin–orbit coupling, any gap is still under 0.05 eV."]}, "run_times": {"this_property": ["HSE06 single point with band energies (14 atoms, 50 k-points, bands at 12 k-points): 41 s on 32 vCPUs (AMD EPYC).", "HSE06+SOC single point with band energies (14 atoms, 50 k-points, bands at 2 k-points): 6.1 min on 16 vCPUs (AMD EPYC).", "Together these used 2.0 vCPU-hours."]}}